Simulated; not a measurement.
{"formula": "Hf4NiCuSb2", "space_group": "Pm", "property": "orbital make-up of the electronic states", "method": {"name": "r²SCAN, with Löwdin's projections of the states", "program": "our DFT code", "known_error": "In our tests on 61 crystals, our DFT code and VASP agreed within 0.05 eV on a centre and 1 point on a share nine times in ten, but another choice of orbitals often changes a share by 10 to 60% of itself, and typically moves a centre by 0.1 eV, or by 0.3 for an early metal's d and 0.7 for a metal's p."}, "notes": ["Our DFT code projects the states on free atoms' orbitals, made orthogonal by Löwdin's method, and our own script averages over energy, so counts and shares are approximate.", "A shell's centre is the mean energy of the middle 80% of its filled states, over all its element's atoms, and its marks are the means around their 10% and 90% points. Its count includes its share of the bonds, so a formally empty shell has one too.", "Energies are from the Fermi level, and states are counted down to −12 eV, or −17 for Hf 5d, Sb 5s and Sb 5p. A shell may have gaps between its marks, so its centre is a mean and needn't be a level. Weight in a distant band can pull a mark far out, and the centre too.", "Densities of states are of both spins, and are converged to about 5%, except beside narrow peaks and in dips. Those at the Fermi level are averaged over about 0.1 eV, so beside a steep edge they take in its tail.", "The rest of the states lies in shells that aren't named, such as most elements' outer s, or in no orbital, as between the atoms. Most metals' empty p shells aren't projected on, so their neighbours' counts and shares take in part of that weight.", "These states are calculated without spin–orbit coupling, which would split Hf 5d and Sb 5p."], "caution": "The crystal's structure or ground state is in some doubt; see the notes after the results.", "values": {"filled_shells": {"Hf 5d": {"electrons_per_atom": 3.2, "centre_eV": -2.19, "lower_mark_eV": -5.9, "upper_mark_eV": -0.3}, "Ni 3d": {"electrons_per_atom": 8.8, "centre_eV": -2.4, "lower_mark_eV": -3.5, "upper_mark_eV": -1.2}, "Cu 3d": {"electrons_per_atom": 9.6, "centre_eV": -3.77, "lower_mark_eV": -4.5, "upper_mark_eV": -2.8}, "Sb 5s": {"electrons_per_atom": 1.4, "centre_eV": -10.64, "lower_mark_eV": -11.6, "upper_mark_eV": -6.4}, "Sb 5p": {"electrons_per_atom": 3.7, "centre_eV": -4.03, "lower_mark_eV": -6.2, "upper_mark_eV": -1.5}}, "states_at_the_fermi_level_per_eV_per_atom": 0.63, "mean_states_per_eV_per_atom_in_ranges_from_the_fermi_level": {"−1.5 to 0 eV": 0.67, "−0.3 to 0 eV": 0.65, "0 to 0.3 eV": 0.64, "0 to 1.5 eV": 0.5}, "shares_at_the_fermi_level_percent": {"Hf 5d": 72, "Ni 3d": 12, "Cu 3d": 3, "Sb 5p": 3, "the rest": 8}, "states_at_the_fermi_level_per_eV_per_atom_of_its_element": {"Hf 5d": 0.91, "Ni 3d": 0.61, "Cu 3d": 0.17, "Sb 5s": 0.009, "Sb 5p": 0.085}}, "structure": {"cell": {"a": 5.573, "b": 3.796, "c": 7.756, "beta": 109.02}, "sites": [["Hf", "1a", 0, 0, 0], ["Hf", "1a", 0.4295, 0, 0.4798], ["Hf", "1b", 0.0631, 0.5, 0.6559], ["Hf", "1b", 0.4856, 0.5, 0.1171], ["Ni", "1a", 0.3662, 0, 0.8515], ["Cu", "1b", 0.1189, 0.5, 0.2737], ["Sb", "1a", 0.8587, 0, 0.3503], ["Sb", "1b", 0.626, 0.5, 0.7773]], "relaxed_in": "r²SCAN", "starting_structure": "a calculated one from the Open Quantum Materials Database"}, "ground_state": {"method": "r²SCAN", "program": "our DFT code", "energy_above_hull_meV_per_atom": 45, "magnetic_order": "antiferromagnetic", "kind_of_order_is_decided_in_this_method": false}, "notes_on_the_results": {"notes": ["Within 1.5 eV of the Fermi level the density of states, per eV and atom and averaged over about 0.1 eV, is highest (0.85) at −0.70 eV. Within 1.5 eV of the Fermi level it is lowest (0.37) at +1.25 eV.", "The remaining notes are on the crystal's structure and ground state.", "The magnetic order is undecided, since the lowest states are too close to rank with confidence. DFT often gives a metal weak moments that the real one lacks, so this one's may not be real."]}, "run_times": {"this_property": ["Our DFT code, r²SCAN single point with density of states (16 atoms, 180 k-points, 1,071-point k-mesh for the density of states, spin-polarised): 8.8 min on 16 vCPUs (AMD EPYC)."]}}